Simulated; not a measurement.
{"formula": "CaCrSi2O6", "space_group": "Pbca", "property": "refractive index and optical absorption", "method": {"name": "r²SCAN+U by independent particles, moved to HSE06's gap, without excitons, local fields, phonons or spin–orbit coupling", "program": "dft", "known_error": "We have no test on magnets, and in our tests on 54 other crystals with direct gaps over 1.2 eV, it missed the refractive index measured below the gap by 3% on average."}, "notes": ["In a magnet one shift for all transitions is crude, and those within an ion's own shell, which colour many such crystals, are missing.", "The onsets share the error of HSE06's gap. In our tests on 44 magnetic insulators of 3d metals, HSE06 missed the measured gap, mostly an edge of absorption, by 0.7 eV on average, and was usually too wide.", "The remaining notes are on the crystal's structure and ground state.", "In our tests on oxides, the gap in r²SCAN with a U missed measured ones by 0.5 eV on average, and was about as often too wide as too narrow.", "r²SCAN+U can choose the wrong magnetic order, or give one to a crystal that really has none."], "caution": "The crystal's structure or ground state is in some doubt; see the notes after the results.", "structure": {"cell": {"a": 5.421, "b": 19.037, "c": 9.592}, "sites": [["Ca", "8c", 0.1138, 0.1238, 0.1468], ["Cr", "8c", 0.1219, 0.1257, 0.527], ["Si", "8c", 0.0767, 0.7225, 0.6705], ["Si", "8c", 0.2603, 0.0186, 0.8369], ["O", "8c", 0.0211, 0.5361, 0.7213], ["O", "8c", 0.0564, 0.6941, 0.1708], ["O", "8c", 0.0723, 0.6851, 0.5211], ["O", "8c", 0.1436, 0.1915, 0.7232], ["O", "8c", 0.1857, 0.5674, 0.9688], ["O", "8c", 0.2622, 0.566, 0.3607]], "relaxed_in": "r²SCAN+U (U = 1 eV on Cr)", "starting_structure": "a calculated one from the Materials Project"}, "values": {"refractive_index_at_long_wavelengths": 1.68, "electronic_permittivity": 2.81, "refractive_index_at_589_nm": 1.69, "refractive_index_at_589_nm_by_polarisation": {"along a": 1.7, "along b": 1.7, "along c": 1.68}, "birefringence_at_long_wavelengths": 0.014, "birefringence_at_589_nm": 0.014, "abbe_number": 57, "onset_of_direct_absorption_at_1_per_μm_eV": 4.1, "onset_above_band_gap_eV": 0.11, "onset_of_direct_absorption_at_10_per_μm_eV": 6.84, "direct_absorption_at_589_nm_per_μm": 0, "efficiency_of_an_ideal_solar_cell_0.5_μm_thick_by_direct_absorption_percent": 0.0}, "ground_state": {"method": "r²SCAN+U", "program": "dft", "energy_above_hull_meV_per_atom": 101, "magnetic_order": "antiferromagnetic", "kind_of_order_is_decided_in_this_method": false}, "notes_on_the_results": {"notes": ["Every transition is moved up by 1.40 eV, which makes the least direct gap 3.99 eV, as in HSE06. That is also its band gap.", "The transition across r²SCAN+U's least direct gap, at Γ, is forbidden or nearly so: its Kane energy 2|p|²/m is under 0.01 eV. No transition at that point up to 3.0 eV higher has a mean Kane energy of 1 eV.", "The polarisations' onsets lie close together: their spread, from where one reaches 1 per μm to where all do, is 0.04 eV.", "Up to 11 eV, the mean ε₂, smoothed by 0.1 eV, has a peak of 1.3 at 7.8 eV.", "The remaining notes are on the crystal's structure and ground state.", "Another structure of this formula, one from the Materials Project in space group C2/c, lies 23 meV per atom below the crystal.", "The lowest calculated mixture of competing phases rests on the fitted energy of Cr, with which that metal's compounds are usually off by 0.1 eV for each of its atoms, and seldom by over 0.3. Alloys and other metal-rich compounds of Cr are left out in r²SCAN+U, and one of them might lower the mixture.", "The magnetic order is undecided, since the lowest states are too close to rank with confidence."]}, "run_times": {"this_property": ["HSE06 single point with band energies (80 atoms, 6 k-points, bands at 1 k-point, spin-polarised): 1.9 min on 32 vCPUs (Intel Xeon).", "r²SCAN+U single point with independent-particle optics (80 atoms, 48 k-points, 24-point k-mesh for the optics, 572 bands, k·p interpolation between the k-points, spin-polarised): 9.2 min on 16 vCPUs (Intel Xeon).", "r²SCAN+U single point with independent-particle optics (80 atoms, 48 k-points, 1 k-point for the optics, 199 empty bands, spin-polarised): 17 min on 16 vCPUs (Intel Xeon).", "Together these used 8.0 vCPU-hours."]}}